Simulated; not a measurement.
{"formula": "WCl4", "space_group": "P-1", "property": "refractive index and optical absorption", "method": {"name": "r²SCAN+U+rVV10 by independent particles, moved to HSE06's gap, without excitons, local fields, phonons or spin–orbit coupling", "program": "dft", "known_error": "We have no test on magnets, and in our tests on 54 other crystals with direct gaps over 1.2 eV, it missed the refractive index measured below the gap by 3% on average."}, "notes": ["Those differ slightly, which adds to the error of any difference between the runs, and can by itself fail a check.", "In a magnet one shift for all transitions is crude, and those within an ion's own shell, which colour many such crystals, are missing. Local fields would lower the index and the absorption most for light polarised perpendicular to its chains. If p, d or f levels of W form a band edge, spin–orbit coupling mixes them, which can brighten a weak or forbidden transition, though not one that parity forbids, and can shrink the spread between polarisations.", "Spin–orbit coupling, which is left out, may change the gap and this spectrum.", "The onsets share the error of HSE06's gap. In our one test on a magnet of a 4d or 5d metal HSE06's gap was about 2 eV wider than the measured one, and in 44 magnetic insulators of 3d metals it missed by 0.7 eV on average.", "The remaining notes are on the crystal's structure and ground state.", "The magnetic orders were compared without spin–orbit coupling, which is strong on W, and can change which is lowest.", "r²SCAN+U+rVV10 can choose the wrong magnetic order, or give one to a crystal that really has none.", "With a U, an order of the d orbitals can distort a crystal far more than it really does."], "caution": "Some of these results are doubtful; see the notes after them.", "structure": {"cell": {"a": 6.724, "b": 6.839, "c": 6.901, "alpha": 104.88, "beta": 106.7, "gamma": 115.57}, "sites": [["W", "2i", 0.2459, 0.2465, 0.0004], ["Cl", "2i", 0.0221, 0.7996, 0.8192], ["Cl", "2i", 0.0363, 0.7713, 0.3012], ["Cl", "2i", 0.4701, 0.7349, 0.6989], ["Cl", "2i", 0.4792, 0.6938, 0.1745]], "relaxed_in": "r²SCAN+U+rVV10 (U = 3 eV on W)", "starting_structure": "a calculated one from the Materials Project"}, "values": {"refractive_index_at_long_wavelengths": 2.16, "electronic_permittivity": 4.65, "refractive_index_at_589_nm": 2.34, "refractive_index_at_589_nm_by_polarisation": {"at 37° from b": 2.02, "at 44° from a": 2.28, "at 50° from c": 2.66}, "birefringence_at_long_wavelengths": 0.379, "birefringence_at_589_nm": 0.64, "abbe_number": null, "onset_of_direct_absorption_at_1_per_μm_eV": 2.41, "onset_above_band_gap_eV": 1.26, "onset_of_direct_absorption_at_10_per_μm_eV": 2.67, "direct_absorption_at_589_nm_per_μm": 0, "efficiency_of_an_ideal_solar_cell_0.5_μm_thick_by_direct_absorption_percent": 11.2}, "ground_state": {"method": "r²SCAN+U+rVV10", "program": "dft", "energy_above_hull_meV_per_atom": 31, "magnetic_order": "antiferromagnetic"}, "notes_on_the_results": {"notes": ["Every transition is moved up by 0.01 eV, which makes the least direct gap 1.18 eV, as in HSE06. The band gap in HSE06 is 1.16 eV, and without phonons nothing is absorbed between the two.", "The transition across r²SCAN+U+rVV10's least direct gap is weak: its Kane energy 2|p|²/m is 0.01 eV, as a mean over polarisations. No transition at that point up to 3.0 eV higher has a mean Kane energy of 1 eV.", "Direct absorption that is under 1 per μm, but can still matter in a thick piece, begins at the least direct gap of 1.18 eV.", "Some polarisation reaches 1 per μm at 1.46 eV, but from 1.64 to 2.37 eV none does, and only at 2.67 eV do they all. The first polarisation lies nearly perpendicular to the ab plane and the last at 33° from b, 56° apart. In between, the strongest absorption falls back to 0.00 per μm, at 2.04 eV.", "Up to 8 eV, the mean ε₂, smoothed, has 5 peaks, of which the lowest in energy and the most prominent are 0.17 at 1.5 eV, 2.9 at 3.0 eV, 2.8 at 4.7 eV and 4.0 at 6.6 eV.", "The mean index rises by 0.3522 from 656 to 486 nm, for an Abbe number of 3.8, which doesn't count, since the crystal absorbs at or near those wavelengths.", "Sunlight (AM1.5G) offers 42.0 mA/cm² above the band gap of 1.16 eV, of which a film 500 nm thick on a mirror, with no reflection at its front, absorbs 14.6. With only the radiative loss of a perfect absorber with that gap, a film's efficiency would be 11.2%.", "A weaker band lies below the main absorption, and the onset at 1 per μm may be either's.", "The remaining notes are on the crystal's structure and ground state.", "The crystal's relaxation began in space group C2/m with 10 atoms in the primitive cell, and didn't keep that symmetry.", "Another structure of this formula, one built by analogy with a form of MoCl₄, in space group P2/c, lies 29 meV per atom below the crystal.", "The gap in r²SCAN+U+rVV10 may be too narrow, but a U on Mo or W can also open a gap in a crystal that is really a metal."]}, "run_times": {"this_property": ["HSE06 single point with band energies (20 atoms, 18 k-points, bands at 8 k-points, spin-polarised): 82 s on 16 vCPUs (AMD EPYC).", "PBEsol+U single point, 2 runs (20 atoms, 8 k-points, spin-polarised): 10 to 13 s each on 4 vCPUs (AMD EPYC).", "PBEsol+U search for the lowest filling of the orbitals (20 atoms, 8 k-points, spin-polarised, light settings): 85 s on 4 vCPUs (AMD EPYC).", "HSE06 single point with band energies (20 atoms, 18 k-points, bands at 8 k-points, spin-polarised): 9.4 min on 16 vCPUs (AMD EPYC).", "r²SCAN+U+rVV10 single point with independent-particle optics, 2 runs (20 atoms, 90 k-points, spin-polarised): 65 s (1 k-point for the optics, 50 empty bands) and 46 min (110 empty bands) on 16 vCPUs (AMD EPYC).", "Together these used 15 vCPU-hours."]}}